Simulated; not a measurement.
{"step": "COH* → OH* + C*", "face": "Rh(111)", "about": "Part of a network of reactions for the thermal atomic layer deposition of Rh on itself. The slab was cut from the crystal at rev-vdW-DF2's lattice (a = 3.811 Å), and is 6.6 Å thick, with its lowest 50% of atoms held. In rev-vdW-DF2's tests of this slab with Cl, CO and an adatom, a finer k-mesh than the energies' moved an energy of adsorption by up to 0.01 eV (0.6%), a wider cell (where the site was the same) by 0.04 eV (2.1%), and more held layers by 0.06 eV (3.0%), where the percentages are of those energies' mean size. The clean slab has no moment in rev-vdW-DF2, but r²SCAN+rVV10 has a magnetic state that is 3 meV an atom lower, which isn't used.", "method": "Plane-wave PAW DFT in our DFT code. rev-vdW-DF2 made the structures and vibrations, from starts that learned potentials proposed, and r²SCAN+rVV10, optB88-vdW and RPBE are single points on those structures. optB88-vdW is close kin to rev-vdW-DF2, so their agreement shows little, and RPBE has no dispersion, so it binds large fragments too weakly. A star marks what is adsorbed. Each fragment is alone in its cell on a clean face, where a film that grows is crowded and rough. Energies are electronic, with no zero-point energy unless they say so. The slab is Rh64, with its lowest 32 atoms held, in a cell of 1.01 nm² by 22.5 Å, with a dipole correction. Its k-mesh is 2×2 shifted for structures and 3×3 shifted for energies, which are extrapolated from a Gaussian smearing of 0.2 eV. Each energy had a search for lower electronic states. rev-vdW-DF2's also tested for a magnet, and the other methods have spin only where it found one. Wavenumbers are with the slab held still, so by the reduced mass the stretch of a bond to one of its atoms is too low, by up to about half where that atom is much the lighter. Reactants and products are each at their lowest found, and apart, from runs that aren't among those timed here. Atoms count as bonded within 1.22 times the sum of their covalent radii plus 0.1 Å, and hollows of different stacking aren't told apart.", "search": "The learned potential PET-MAD began 18 scans and 40 guesses with the bonds half made, and refined the lowest, which it also tried at 24 other places. Another learned potential climbed from 32 copies of the lowest tops. DFT tried 2 of the lowest paths, and a lower one may exist. Moves between sites and conformers are taken to be faster than the step. One calculator jumped between all these structures, which is the likely cause of any warning on its trajectory's energy.", "known_errors": ["Against 15 barriers of small molecules on Ru, Rh, Ir and NiAl, derived from measurements (three are those of functionals that match molecular beams, one of them RPBE), the mean absolute error was 0.41 eV (46% of the mean size) in rev-vdW-DF2, 0.50 (55%) in r²SCAN+rVV10, 0.35 (39%) in optB88-vdW and 0.16 (18%) in RPBE. On average rev-vdW-DF2 put the 7 from the gas 0.56 eV (77%) too low, the 5 splittings on the surface 0.29 eV (31%) too low and the 3 recombinations 0.28 eV (22%) too high. In rev-vdW-DF2, 29 differences between them of over 0.2 eV (0.87 on average) were 58% off, and 86% had the right sign. So rev-vdW-DF2 missed our pass mark (0.2 eV and 25%, with differences under 50% off and 85% right in sign). RPBE met it. Trends between faces are barely tested. No measured case had a halogen, a precursor or a large ligand, or was on Mo or a silicide.", "A random 162 steps were searched again on PET-MAD alone, about three times as hard and from another seed. In rev-vdW-DF2 its top was over 0.1 eV lower (about 14% of a typical barrier) in 24, and that much higher in 11. Only 10 of the lower ones were converged saddles that lead to the products, and those were at most 0.5 eV lower.", "As a test of the program alone, VASP made r²SCAN+rVV10 single points on the same structures for 1099 steps of smaller fragments without spin. Its barriers differed from our DFT code's by a mean 0.004 eV (0.6% of their mean size), and by at most 0.03."], "outcome": "The top is a saddle that was converged on DFT's forces, with a negative curvature along its mode. DFT relaxations from its two sides gave the structures before and after it. Those could stop at 0.05 eV/Å, so either may be a shelf and no true minimum.", "top_above_the_reactants_eV": {"rev-vdW-DF2": 1.71, "r²SCAN+rVV10": 1.7, "optB88-vdW": 1.69, "RPBE": 1.79, "range": "0.10 eV, 6% of their mean size (0.02 eV without RPBE)"}, "reaction_energy_eV": {"rev-vdW-DF2": 0.53, "r²SCAN+rVV10": 0.31, "optB88-vdW": 0.53, "RPBE": 0.81, "range": "0.50 eV, 92% of their mean size (0.22 eV without RPBE)", "signs": "agree"}, "rates": {"about": "By transition-state theory, at kT/h over the highest in free energy of the top and the two sides, with no tunnelling, diffusion or count of equivalent paths. Where two fragments meet, a constant is per site, and is to be multiplied by both coverages. The adsorbate's atoms vibrate harmonically on a rigid slab, with imaginary modes and those under 50 cm⁻¹ raised to that, which understates the entropy of what is loosely bound.", "°C": [200, 300, 400], "forward": {"rev-vdW-DF2_zero_point_change_to_the_top_eV": -0.05, "rev-vdW-DF2_prefactor_over_the_top_at_300_°C_per_s": "2.3e+12", "log10_rate_constant_per_s": {"rev-vdW-DF2": [-5.3, -2.2, 0.0], "r²SCAN+rVV10": [-5.2, -2.1, 0.0], "optB88-vdW": [-5.1, -2.1, 0.1], "RPBE": [-6.2, -2.9, -0.6], "range": [1.1, 0.8, 0.7], "range_without_RPBE": [0.2, 0.1, 0.1]}}, "backward": {"rev-vdW-DF2_zero_point_change_to_the_top_eV": -0.01, "rev-vdW-DF2_prefactor_over_the_top_at_300_°C_per_s": "9.9e+12", "log10_rate_constant_per_s": {"rev-vdW-DF2": [0.6, 2.8, 4.3], "r²SCAN+rVV10": [-1.6, 1.0, 2.8], "optB88-vdW": [0.8, 2.9, 4.4], "RPBE": [2.7, 4.5, 5.8], "range": [4.3, 3.5, 3.0], "range_without_RPBE": [2.4, 1.9, 1.6]}}}, "in_rev-vdW-DF2": {"apart": {"COH*": "C to 3 Rh", "C*": "C to 3 Rh", "OH*": "O to 3 Rh"}, "along_the_path": {"before": {"eV_against_the_top_on_the_structures_mesh": -1.7, "parting_C1–O2_Å": 1.33, "bonded": "C to 3 Rh"}, "top": {"eV_against_the_top_on_the_structures_mesh": 0.0, "parting_C1–O2_Å": 2.1, "bonded": "C to 3 Rh; O to 1 Rh"}, "after": {"eV_against_the_top_on_the_structures_mesh": -0.96, "parting_C1–O2_Å": 3.19, "bonded": "C to 3 Rh; O to 2 Rh"}}, "at_the_top": {"bonds_to_the_slab_Å": {"C1–Rh(s)": [1.87, 1.88, 1.97], "O2–Rh(s)": [2.09]}, "own_bonds_Å": {"O2–H3": 0.98}, "bader_charge_e": -0.61, "bader_charges_e": {"C1": -0.26, "O2": -0.88, "H3": 0.53}, "work_function_eV": {"clean": 5.43, "with_it": 5.55}, "d_band_centre_of_the_bonded_atoms_when_clean_eV": -1.77, "largest_move_of_a_slab_atom_Å": 0.13, "wavenumbers_cm-1": "205i 90 384 392 459 506 561 803 3597", "structure_Å": "C1 0.00 0.00 1.05; O2 -1.60 -0.75 2.18; H3 -1.22 -1.58 2.52; Rh(s) -1.49 -0.86 0.10; Rh(s) 1.35 -0.88 0.08; Rh(s) -0.08 1.59 0.07"}}, "run_times": ["a search for a fragment's poses with the learned potential PET-MAD (67 atoms): 101 s on 16 vCPUs (AMD EPYC).", "a search for a step's saddles with the learned potential PET-MAD (67 atoms): 535 s on 16 vCPUs (AMD EPYC).", "rev-vdW-DF2 search for a saddle and its ends in our DFT code, with the learned potential PET-MAD choosing the steps (67 atoms): 409 s on 16 vCPUs (AMD EPYC).", "rev-vdW-DF2 relaxation of a slab in our DFT code (64 atoms): 27 s on 16 vCPUs (AMD EPYC).", "rev-vdW-DF2 single point on a slab in our DFT code, with a search for lower electronic states, 3 runs (64 to 67 atoms): 21 to 254 s each on 16 vCPUs (AMD EPYC).", "r²SCAN+rVV10 single point on a slab in our DFT code, with a search for lower electronic states, 2 runs (64 to 67 atoms): 103 to 121 s each on 16 vCPUs (AMD EPYC).", "optB88-vdW single point on a slab in our DFT code, with a search for lower electronic states, 2 runs (64 to 67 atoms): 43 to 55 s each on 16 vCPUs (AMD EPYC).", "RPBE single point on a slab in our DFT code, with a search for lower electronic states, 2 runs (64 to 67 atoms): 26 to 34 s each on 16 vCPUs (AMD EPYC).", "searches for saddles and their ends with a learned potential, and not DFT (67 atoms): 17 s on one shared H100.", "rev-vdW-DF2 force constants of an adsorbate by finite differences in our DFT code (67 atoms): 232 s on 16 vCPUs (AMD EPYC)."]}